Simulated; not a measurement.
{"formula": "TlMn2In2Cl7", "space_group": "C2/m", "property": "electric field gradients and quadrupole couplings", "method": {"name": "r²SCAN+U+rVV10 (U = 1.7 eV on Mn)", "program": "dft", "known_error": "In our tests on 74 crystals, none a known magnet or with a U, 83 quadrupole couplings lay typically 10% from the measured ones, but small ones can be far off, and in four salts with nearly degenerate d orbitals Fe's Mössbauer splittings were mostly 1.6 to 3 times too large."}, "notes": ["The gradients are for atoms at rest. Vzz is the tensor's principal value of largest size. A coupling is the size of eQVzz/h, for the isotope's tabulated quadrupole moment Q (Stone, IAEA, INDC(NDS)-0833, 2021). A site's number counts its element's sites in the structure's order.", "Spin–orbit coupling is left out, which can move the gradients at and beside Tl and In. In our tests it moved some heavy elements' by next to nothing, and Bi's in Bi₂Se₃ by over half.", "We haven't compared a gradient at Tl with measurement, so the known error doesn't cover it.", "The gradients are those of the magnetic state, whose order, uneven filling of the orbitals or slight distortion can give a site a gradient or an asymmetry that the structure's symmetry forbids. Where it makes a site's atoms differ, the largest is given. An NQR line leaves out the hyperfine field of that order, which would split it.", "The remaining notes are on the crystal's structure and ground state.", "In our tests on five chlorides and bromides, the gap in r²SCAN with a U was up to 1.5 eV too narrow.", "With spin–orbit coupling a gap in r²SCAN+U+rVV10 is usually too narrow, so it needn't be nearer the real one than the gap without.", "r²SCAN+U+rVV10 can choose the wrong magnetic order, or give one to a crystal that really has none."], "structure": {"cell": {"a": 7.075, "b": 7.049, "c": 13.051, "beta": 101.67}, "sites": [["Tl", "2a", 0, 0, 0], ["Mn", "4i", 0.4229, 0, 0.8021], ["In", "4i", 0.1902, 0, 0.3687], ["Cl", "2b", 0, 0.5, 0], ["Cl", "4i", 0.3711, 0, 0.6086], ["Cl", "8j", 0.181, 0.2521, 0.8091]], "relaxed_in": "r²SCAN+U+rVV10 (U = 1.7 eV on Mn)", "starting_structure": "a calculated one from the Alexandria database"}, "values": {"sites": {"Tl": {"Vzz_1e21_V_per_m2": 0.86, "asymmetry": 0.37}, "Mn": {"Vzz_1e21_V_per_m2": -0.98, "asymmetry": 0.04, "isotope": "55Mn", "quadrupole_coupling_size_MHz": 7.84, "highest_NQR_line_MHz": 2.35}, "In": {"Vzz_1e21_V_per_m2": 2.8, "asymmetry": 0.66, "isotope": "115In", "quadrupole_coupling_size_MHz": 52.2, "highest_NQR_line_MHz": 8.4}, "Cl1": {"Vzz_1e21_V_per_m2": 8.52, "asymmetry": 0.01, "Vzz_axis": "towards a neighbouring Mn", "isotope": "35Cl", "quadrupole_coupling_size_MHz": 16.8, "highest_NQR_line_MHz": 8.41}, "Cl2": {"Vzz_1e21_V_per_m2": 4.66, "asymmetry": 0.4, "Vzz_axis": "towards a neighbouring Mn", "isotope": "35Cl", "quadrupole_coupling_size_MHz": 9.2, "highest_NQR_line_MHz": 4.72}, "Cl3": {"Vzz_1e21_V_per_m2": 7.77, "asymmetry": 0.32, "Vzz_axis": "towards a neighbouring Mn", "isotope": "35Cl", "quadrupole_coupling_size_MHz": 15.3, "highest_NQR_line_MHz": 7.81}}}, "ground_state": {"method": "r²SCAN+U+rVV10", "program": "dft", "energy_above_hull_meV_per_atom": 30, "magnetic_order": "antiferromagnetic"}, "notes_on_the_results": {"notes": ["By Löwdin's projections, Cl1's p orbital along the axis of Vzz holds 1.81 electrons, and the two across it 1.89 each on average; Cl2's p orbital along the axis of Vzz holds 1.80 electrons, and the two across it 1.86 each on average; Cl3's p orbital along the axis of Vzz holds 1.82 electrons, and the two across it 1.88 each on average. These counts move charge from anions to cations, so they compare only between sites with like neighbours, and to about 0.03 electron. In our tests an imbalance of under 0.2 electron followed the gradient poorly."]}, "run_times": {"this_property": ["r²SCAN+U+rVV10 single point with electric field gradients (24 atoms, 72 k-points, spin-polarised): 82 s on 16 vCPUs (Intel Xeon).", "r²SCAN+U+rVV10 single point (24 atoms, 72 k-points, spin-polarised): 61 s on 16 vCPUs (AMD EPYC).", "Together these used 38 vCPU-minutes."]}}